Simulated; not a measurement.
{"molecule": "HfPh(OMe)3", "what": "The cross section and rate for the ionisation of trimethoxo(phenyl)hafnium by electrons, with its polarisability, in the gas", "formula": "C9H14HfO3", "ligands": {"Ph": "phenyl", "OMe": "methoxo"}, "about": "Each species is calculated as one molecule in vacuum, in its lowest form found. Molecules are chosen to fill series, and some have never been made.", "series": ["The ions of MPh(OMe)3, in the gas", "The ions of Hf(OMe)3X, in the gas"], "method": {"structure": "The lowest form found of the neutral, a singlet, from starts that the learned potential OrbMol-v2 proposed. It was relaxed in ωB97X-D3(BJ), in PySCF.", "cross_section": "The binary-encounter-Bethe (BEB) model of Kim and Rudd (Phys. Rev. A 50, 3954), a formula with no fitted constant, on the binding and kinetic energies of Hartree–Fock orbitals from PySCF 2.15.1. Those are in def2-TZVP. The level with the largest share (99%) of the orbital that ωB97X-D3(BJ)'s ion lacks is moved to ωB97M-V's vertical ionisation energy, as is any that lies above that, and the others keep Hartree–Fock's energies, which are often too deep. The rates depend strongly on those levels, so they're rougher than the peak. It's the total over all the ions that a collision gives, but leaves out excitation followed by autoionisation. Orbitals of like energies are listed together. Atoms beyond Ne have that basis uncontracted, and SBKJC core potentials, after Huo and Kim (Chem. Phys. Lett. 319, 576). Ionisation from those cores is left out.", "on_G₀W₀'s_levels": "The same sum, on ωB97X-D3(BJ)'s orbitals in that basis, with their binding energies from PySCF's G₀W₀ (density-fitted, by analytic continuation), and with no level moved. Each estimates a band of the photoelectron spectrum, without spin–orbit coupling, though beyond about 20 eV a real band often breaks up into satellites. Levels that DFT puts deeper than 40 eV only keep DFT's energies, and are marked so. A level's make-up is Löwdin's, in the free atoms' orbitals.", "dipole_and_polarisability": "ωB97M-V without its VV10 term, in PySCF, with all electrons in x2c-TZVPPall and diffuse functions. The polarisability is the electronic part alone, from the dipole in small static fields."}, "checks_against_measurements": ["On 1 measured peak cross section of a transition metal's compound, BEB on Hartree–Fock's levels is off by 0.30 Å² (2.0%), but that is too few to judge. BEB on G₀W₀'s levels is off by 9.7%.", "The rates, and the cross sections away from the peak, aren't checked.", "On 23 measured first photoelectron bands of transition metals' compounds (mostly closed shells), G₀W₀ is off by a mean of 0.25 eV (2.6%) and at most 0.7 eV, which passes the limit of 5% that was set beforehand. Their deeper levels aren't checked.", "On 16 measured polarisabilities (of hydrides, halides, three metallocenes and OsO4), ωB97M-V is off by a mean of 0.31 Å³ (3.6%), which passes the limit of 6% that was set beforehand, as do its trends. It had no case like this one, so this counts as unchecked."], "vertical_ionisation_energy_eV": {"ωB97M-V": 8.55, "PBE0-D3(BJ)": 8.43, "r²SCAN-D4": 8.19, "B2GP-PLYP-D3(BJ)": 8.59}, "Hartree–Fock_orbitals_[binding_eV,kinetic_eV,electrons]": [[8.7, 27.7, 4, "moved to the ionisation energy"], [10.5, 39.2, 2], [11.7, 53.9, 2], [12.0, 49.9, 6], [12.5, 46.5, 4], [12.9, 37.4, 2], [13.2, 23.8, 2], [14.5, 34.5, 2], [15.5, 32.3, 2], [16.4, 41.3, 6], [16.7, 35.5, 10], [17.0, 43.0, 4], [17.2, 49.9, 2], [18.5, 26.0, 2], [21.7, 38.9, 4], [24.6, 43.8, 6], [27.0, 42.2, 4], [30.7, 39.1, 2], [35.4, 71.0, 6], [45.0, 43.4, 6], [81.3, 33.1, 2], [305.8, 435.9, 18], [558.8, 794.4, 6]], "BEB_cross_section_Å²": {"10 eV": 0.619, "12 eV": 1.63, "15 eV": 4.37, "20 eV": 10.1, "30 eV": 19.2, "50 eV": 27.1, "70 eV": 29.2, "100 eV": 28.8, "200 eV": 23.4, "500 eV": 14.0, "1000 eV": 8.52}, "its_peak": {"eV": 79, "Å²": 29.3}, "BEB_rate_coefficient_for_Maxwellian_electrons_m³_per_s": {"kT = 2 eV": {"value": 9.3e-16, "with_the_methods'_highest_and_lowest_ionisation_energies": [9.1e-16, 1.1e-15]}, "kT = 3 eV": {"value": 6.4e-15, "with_the_methods'_highest_and_lowest_ionisation_energies": [6.4e-15, 7.2e-15]}, "kT = 5 eV": {"value": 3.9e-14, "with_the_methods'_highest_and_lowest_ionisation_energies": [3.8e-14, 4.1e-14]}, "kT = 10 eV": {"value": 2e-13, "with_the_methods'_highest_and_lowest_ionisation_energies": [2e-13, 2e-13]}}, "on_G₀W₀'s_levels": {"G₀W₀_levels_[binding_eV,kinetic_eV,electrons,make-up]": [[8.7, 30.4, 4, "96% C 2p"], [9.2, 40.6, 2, "65% C 2p"], [10.2, 57.7, 2, "76% O 2p"], [10.7, 52.2, 6, "65% O 2p"], [11.2, 48.6, 4, "55% O 2p"], [11.6, 38.1, 2, "68% C 2p, 29% H 1s"], [12.0, 24.9, 2, "94% C 2p"], [13.0, 35.4, 2, "70% C 2p, 23% H 1s"], [14.0, 33.2, 2, "72% C 2p, 25% H 1s"], [14.4, 39.3, 2, "94% C 2p"], [14.9, 35.2, 2, "44% C 2p, 36% H 1s"], [15.2, 39.7, 4, "42% C 2p, 32% O 2p"], [15.4, 34.3, 8, "46% C 2p, 25% O 2p"], [15.5, 47.7, 6, "47% O 2p, 27% C 2p"], [16.6, 26.6, 2, "61% C 2p, 26% H 1s"], [18.9, 39.5, 4, "52% C 2p, 30% C 2s"], [21.9, 45.8, 6, "36% C 2s, 31% H 1s"], [22.8, 43.0, 4, "60% C 2s, 28% C 2p"], [25.7, 39.7, 2, "72% C 2s"], [30.1, 71.2, 6, "63% O 2s"], [40.8, 43.1, 6, "95% Hf 5p", "DFT's"], [72.8, 33.5, 2, "97% Hf 5s", "DFT's"], [279.7, 435.5, 18, "99% C 1s", "DFT's"], [522.5, 793.8, 6, "100% O 1s", "DFT's"]], "BEB_cross_section_Å²": {"10 eV": 0.61, "12 eV": 2.31, "15 eV": 5.9, "20 eV": 13.2, "30 eV": 23.6, "50 eV": 32.1, "70 eV": 34.1, "100 eV": 33.3, "200 eV": 26.7, "500 eV": 15.8, "1000 eV": 9.6}, "its_peak": {"eV": 75, "Å²": 34.1}, "BEB_rate_coefficient_for_Maxwellian_electrons_m³_per_s": {"kT = 2 eV": 1.2e-15, "kT = 3 eV": 8.4e-15, "kT = 5 eV": 5e-14, "kT = 10 eV": 2.4e-13}, "agreement": "Its first level, at 8.65 eV, is 1% above ωB97M-V's vertical ionisation energy. Its peak is 16% above that on Hartree–Fock's levels, and its rate at kT = 3 eV is 31% above theirs."}, "in_ωB97M-V": {"dipole_moment_D": 2.08, "mean_polarisability_Å³": 24.6}, "atoms_in_ωB97X-D3(BJ)_Å": "Hf 0.000 0.000 0.000; C -3.140 -0.247 0.687; C -4.287 -0.335 1.482; C -4.172 -0.317 2.874; C -2.910 -0.213 3.463; C -1.772 -0.126 2.657; C -1.853 -0.141 1.250; H -3.257 -0.262 -0.403; H -5.274 -0.417 1.016; H -5.067 -0.385 3.500; H -2.814 -0.199 4.553; H -0.794 -0.044 3.148; C -0.939 -0.022 -3.181; O -0.620 -0.030 -1.823; H -0.593 0.909 -3.662; H -2.032 -0.094 -3.320; H -0.471 -0.876 -3.701; C 1.511 2.841 0.811; O 0.849 1.656 0.489; H 2.537 2.635 1.163; H 0.973 3.378 1.612; H 1.574 3.508 -0.067; C 1.897 -2.617 0.752; O 1.078 -1.524 0.466; H 2.880 -2.284 1.128; H 1.432 -3.257 1.522; H 2.063 -3.231 -0.150", "run_times": ["ωB97X-D3(BJ) relaxations of a neutral species, with its vibrations, and its single points in four functionals and with spin–orbit coupling, and its ions at that structure, its Hartree–Fock orbitals and its dipole in small fields, in PySCF (27 atoms): 2,118 s on 16 vCPUs (AMD EPYC).", "ωB97X-D3(BJ) single points of a neutral and its cation, with the neutral's Hartree–Fock orbitals and G0W0 levels, in PySCF (27 atoms): 517 s on 16 vCPUs (AMD EPYC)."]}